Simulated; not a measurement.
{"step": "RuH2(PF3)* → RuH(PF3)* + H*", "face": "RuAl(110)", "about": "Part of a network of reactions for the thermal atomic layer deposition of RuAl on itself. The slab was cut from the crystal at rev-vdW-DF2's lattice (a = 2.993 Å), and is 6.3 Å thick, with its lowest 50% of atoms held and Al and Ru outermost. In rev-vdW-DF2 its surface energy is 42% above that of the lowest face that was tried, (100), at chemical potentials midway between those of the film's equilibria with its two neighbouring solids. In rev-vdW-DF2's tests of this slab with Cl, CO and an adatom, a finer k-mesh than the energies' moved an energy of adsorption by up to 0.007 eV (0.4%), a wider cell (where the site was the same) by 0.01 eV (0.6%), and more held layers by 0.05 eV (2.7%), where the percentages are of those energies' mean size. The clean slab has no moment in rev-vdW-DF2, but r²SCAN+rVV10 has a magnetic state that is 1 meV an atom lower, which isn't used.", "method": "Plane-wave PAW DFT in our DFT code. rev-vdW-DF2 made the structures and vibrations, from starts that learned potentials proposed, and r²SCAN+rVV10, optB88-vdW and RPBE are single points on those structures. optB88-vdW is close kin to rev-vdW-DF2, so their agreement shows little, and RPBE has no dispersion, so it binds large fragments too weakly. A star marks what is adsorbed. Each fragment is alone in its cell on a clean face, where a film that grows is crowded and rough. Energies are electronic, with no zero-point energy unless they say so. The slab is Al32Ru32, with its lowest 32 atoms held, in a cell of 1.01 nm² by 25 Å, with a dipole correction. Its k-mesh is 2×2 shifted for structures and 3×3 for energies, which are extrapolated from a Gaussian smearing of 0.2 eV. Each energy had a search for lower electronic states. rev-vdW-DF2's also tested for a magnet, and the other methods have spin only where it found one. Wavenumbers are with the slab held still, so by the reduced mass the stretch of a bond to one of its atoms is too low, by up to about half where that atom is much the lighter. Reactants and products are each at their lowest found, and apart, from runs that aren't among those timed here. Atoms count as bonded within 1.22 times the sum of their covalent radii plus 0.1 Å, and hollows of different stacking aren't told apart.", "search": "The learned potential PET-MAD began 18 scans and 40 guesses with the bonds half made, and refined the lowest, which it also tried at 24 other places. Another learned potential climbed from 32 copies of the lowest tops. A second search began from a low pose of RuH2(PF3)* that DFT had relaxed, and DFT also tried pulling that apart. DFT tried 4 of the lowest paths, and a lower one may exist. Moves between sites and conformers are taken to be faster than the step. One calculator jumped between all these structures, which is the likely cause of any warning on its trajectory's energy.", "known_errors": ["Against 15 barriers of small molecules on Ru, Rh, Ir and NiAl, derived from measurements (three are those of functionals that match molecular beams, one of them RPBE), the mean absolute error was 0.41 eV (46% of the mean size) in rev-vdW-DF2, 0.50 (55%) in r²SCAN+rVV10, 0.35 (39%) in optB88-vdW and 0.16 (18%) in RPBE. On average rev-vdW-DF2 put the 7 from the gas 0.56 eV (77%) too low, the 5 splittings on the surface 0.29 eV (31%) too low and the 3 recombinations 0.28 eV (22%) too high. In rev-vdW-DF2, 29 differences between them of over 0.2 eV (0.87 on average) were 58% off, and 86% had the right sign. So rev-vdW-DF2 missed our pass mark (0.2 eV and 25%, with differences under 50% off and 85% right in sign). RPBE met it. Trends between faces are barely tested. No measured case had a halogen, a precursor or a large ligand, or was on Mo or a silicide.", "In all 26 whole reactions that were checked against tabulated enthalpies (of metal halides, carbonyls and RuO₄), all four methods put the way from the gaseous precursor to the film too far uphill, by a mean 1.6 to 1.9 eV a molecule (47% to 57% of the mean size). Their spread doesn't show this error, and how it's shared among the steps is unknown.", "A random 162 steps were searched again on PET-MAD alone, about three times as hard and from another seed. In rev-vdW-DF2 its top was over 0.1 eV lower (about 14% of a typical barrier) in 24, and that much higher in 11. Only 10 of the lower ones were converged saddles that lead to the products, and those were at most 0.5 eV lower.", "As a test of the program alone, VASP made r²SCAN+rVV10 single points on the same structures for 1099 steps of smaller fragments without spin. Its barriers differed from our DFT code's by a mean 0.004 eV (0.6% of their mean size), and by at most 0.03."], "outcome": "The top is a saddle that was converged on DFT's forces, with a negative curvature along its mode. DFT relaxations from its two sides gave the structures before and after it. Those could stop at 0.05 eV/Å, so either may be a shelf and no true minimum.", "top_above_the_reactants_eV": {"rev-vdW-DF2": 0.12, "r²SCAN+rVV10": 0.13, "optB88-vdW": 0.12, "RPBE": 0.1, "range": "0.03 eV, 26% of their mean size (0.01 eV without RPBE)"}, "reaction_energy_eV": {"rev-vdW-DF2": -0.37, "r²SCAN+rVV10": -0.43, "optB88-vdW": -0.35, "RPBE": -0.34, "range": "0.09 eV, 24% of their mean size (0.08 eV without RPBE)", "signs": "agree"}, "rates": {"about": "By transition-state theory, at kT/h over the highest in free energy of the top and the two sides, with no tunnelling, diffusion or count of equivalent paths. Where two fragments meet, a constant is per site, and is to be multiplied by both coverages. The adsorbate's atoms vibrate harmonically on a rigid slab, with imaginary modes and those under 50 cm⁻¹ raised to that, which understates the entropy of what is loosely bound.", "°C": [200, 300, 400], "forward": {"rev-vdW-DF2_zero_point_change_to_the_top_eV": -0.05, "rev-vdW-DF2_prefactor_over_the_top_at_300_°C_per_s": "1.5e+13", "log10_rate_constant_per_s": {"rev-vdW-DF2": [12.4, 12.6, 12.7], "r²SCAN+rVV10": [12.2, 12.4, 12.6], "optB88-vdW": [12.4, 12.6, 12.7], "RPBE": [12.6, 12.8, 12.9], "range": [0.4, 0.4, 0.3], "range_without_RPBE": [0.2, 0.2, 0.1]}}, "backward": {"rev-vdW-DF2_zero_point_change_to_the_top_eV": -0.04, "rev-vdW-DF2_prefactor_over_the_top_at_300_°C_per_s": "1.9e+13", "log10_rate_constant_per_s": {"rev-vdW-DF2": [8.4, 9.3, 10.0], "r²SCAN+rVV10": [7.6, 8.6, 9.4], "optB88-vdW": [8.6, 9.5, 10.1], "RPBE": [9.0, 9.8, 10.4], "range": [1.4, 1.2, 1.0], "range_without_RPBE": [1.0, 0.9, 0.7]}}}, "in_rev-vdW-DF2": {"apart": {"RuH2(PF3)*": "Ru to 1 Al and 2 Ru; P to 1 Ru; H to 1 Ru (×2)", "RuH(PF3)*": "Ru to 1 Al and 2 Ru; P to 1 Ru; H to 1 Ru", "H*": "H to 2 Ru"}, "along_the_path": {"before": {"eV_against_the_top_on_the_structures_mesh": -0.11, "parting_Ru1–H6_Å": 1.75, "bonded": "Ru to 1 Al and 2 Ru; P to 1 Ru; H to 1 Ru (×2)"}, "top": {"eV_against_the_top_on_the_structures_mesh": 0.0, "parting_Ru1–H6_Å": 2.3, "bonded": "Ru to 1 Al and 2 Ru; P to 1 Ru; H to 1 Ru (×2)"}, "after": {"eV_against_the_top_on_the_structures_mesh": -0.34, "parting_Ru1–H6_Å": 3.2, "bonded": "Ru to 1 Al and 2 Ru; P to 1 Ru; H to 2 Ru; H to 1 Ru"}}, "at_the_top": {"bonds_to_the_slab_Å": {"Ru1–Ru(s)": [2.43, 2.51], "Ru1–Al(s)": [2.44], "P3–Ru(s)": [2.15], "H6–Ru(s)": [1.65], "H7–Ru(s)": [1.8]}, "own_bonds_Å": {"Ru1–F2": 2.32, "F2–P3": 1.7, "P3–F4": 1.59, "P3–F5": 1.59, "Ru1–H7": 1.72}, "bader_charge_e": -0.77, "bader_charges_e": {"Ru1": -0.13, "F2": -0.79, "P3": 2.13, "F4": -0.8, "F5": -0.8, "H6": -0.17, "H7": -0.21}, "work_function_eV": {"clean": 4.91, "with_it": 4.94}, "d_band_centre_of_the_bonded_atoms_when_clean_eV": -0.83, "moment_of_the_cell_μB": 0.73, "largest_move_of_a_slab_atom_Å": 0.2, "wavenumbers_cm-1": "436i 31 58 77 110 120 179 199 208 223 232 330 350 356 479 528 785 800 1080 1455 1764", "structure_Å": "Ru1 0.00 0.00 1.90; F2 -0.61 1.99 2.92; P3 -1.78 3.02 2.25; F4 -1.35 4.22 3.20; F5 -2.92 2.45 3.20; H6 1.96 1.17 1.59; H7 0.09 -1.71 1.85; Al(s) -1.30 0.78 -0.02; Ru(s) 1.46 0.69 0.09; Ru(s) -0.21 -1.70 0.07; Ru(s) -2.02 3.21 0.12"}}, "doubts": ["Some of these results are doubtful; see the notes after them."], "notes_on_the_results": {"doubts": ["RuH2(PF3)* has a ligand that touches its Ru only by another atom than the usual P, which is 3.53 Å away.", "RuH(PF3)* has a ligand that touches its Ru only by another atom than the usual P, which is 3.48 Å away.", "The top has a moment, but r²SCAN+rVV10 would make the whole slab a magnet. So that method ran without spin, and its energy includes rev-vdW-DF2's change with spin, of -0.01 eV."]}, "run_times": ["a search for a fragment's poses with the learned potential PET-MAD (71 atoms): 587 s on 16 vCPUs (AMD EPYC).", "a search for a step's saddles with the learned potential PET-MAD, 2 runs (71 atoms): 679 to 1,370 s each on 16 vCPUs (Intel Xeon).", "rev-vdW-DF2 search for a saddle and its ends in our DFT code, with the learned potential PET-MAD choosing the steps, 4 runs (71 atoms): 210 to 5,540 s each on 16 vCPUs (AMD EPYC, Intel Xeon).", "rev-vdW-DF2 relaxation of a slab in our DFT code (64 atoms): 22 s on 16 vCPUs (AMD EPYC).", "rev-vdW-DF2 single point on a slab in our DFT code, with a search for lower electronic states, 4 runs (64 to 71 atoms): 15 to 615 s each on 16 vCPUs (AMD EPYC, Intel Xeon).", "r²SCAN+rVV10 single point on a slab in our DFT code, with a search for lower electronic states, 2 runs (64 to 71 atoms): 76 to 202 s each on 16 vCPUs (AMD EPYC, Intel Xeon).", "optB88-vdW single point on a slab in our DFT code, with a search for lower electronic states, 2 runs (64 to 71 atoms): 29 to 188 s each on 16 vCPUs (AMD EPYC).", "RPBE single point on a slab in our DFT code, with a search for lower electronic states, 2 runs (64 to 71 atoms): 24 to 303 s each on 16 vCPUs (AMD EPYC, Intel Xeon).", "searches for saddles and their ends with a learned potential, and not DFT (71 atoms): 30 s on one shared H100.", "rev-vdW-DF2 force constants of an adsorbate by finite differences in our DFT code, 2 runs (71 atoms): 771 to 1,004 s each on 16 vCPUs (Intel Xeon)."]}